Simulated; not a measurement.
{"material": "NiAl(110) on MoB₂(10−14) (rhombohedral MoB₂ structure)", "family": "metal films on borides", "design": {"metal": "NiAl(110)", "substrate": "MoB2(10-14)"}, "interface": "NiAl(110) on MoB₂(10−14) (rhombohedral MoB₂ structure)", "metal_structure": "caesium chloride", "model": "A clean film on a clean face, at 0 K. It is strained to a common cell with at least six of its atoms to a layer, and never to a smaller one or a multiple of that, even where the two lattices match, so it usually meets the face at many different sites. The work of adhesion is the work to part them, or twice the metal's surface energy if that is less. The contact angle follows from it by the Young–Dupré equation.", "method": "r²SCAN+rVV10 with PAW at 450 eV, in the DFT code. The learned potential PET-MAD searched for the face's reconstruction and the film's placing, and DFT relaxed the lowest that it found, with the ceramic's lower half held and the film's outer layers rigid. There is no dipole correction. Each material's crystal and surface energy, and an insulator's band edges, were calculated once beforehand, and aren't among this design's timed runs.", "check_against_measurements": {"summary": "The work of adhesion was compared with published wetting, mostly read at second hand (Samsonov 1973, Passerone 2006 and 2007, and others). Nearly all is of liquid drops, whose works were divided by 0.78, the median ratio of the liquids' measured tensions to the calculated surface energies. On 18 pairs, changes were 1.21 J/m² off, against 1.36 for predicting none. All 18 were calculated to wet fully, though 13 were measured at over 90°, perhaps on oxidised faces. Each value is then twice the metal's surface energy, whatever the substrate. With one disputed pair, Cu on TiB₂, the method is no better than predicting no change. The height is unchecked. Those pairs are all on TiB₂, ZrB₂ and HfB₂, so the other borides are unchecked, as are films of Sb, Bi and compounds.", "properties": {"work of adhesion": {"bar": "missed, with an error in a change of 1.21 J/m² where at most 0.45 was allowed, and 55% of signs right where 80% were needed", "least_change_taken_as_resolved": "1.3 J/m²"}}}, "warnings": ["The film is perfectly ordered, and none of its elements is let gather at a face. Its contact angle is only formal."], "work_of_adhesion_J_per_m2": 3.25, "work_to_part_J_per_m2": 3.25, "work_to_part_before_sides_relax_J_per_m2": 4.21, "work_to_part_by_PET_MAD_J_per_m2": 2.63, "given_back_as_sides_relax_J_per_m2": {"film": 0.66, "ceramic": 0.3}, "contact_angle_degrees": 51, "metal_surface_energy_J_per_m2": 2.0, "ceramic_surface_energy_mean_of_both_faces_J_per_m2": 2.72, "first_layer_above_highest_ceramic_atom_angstrom": 1.64, "first_layer_to_nearest_ceramic_atom": {"Al–B": {"least_angstrom": 2.24, "mean_angstrom": 2.44, "film_atoms": 6, "film_atoms_near_the_least": 4, "near_means_within_angstrom": 0.35}, "Al–Mo": {"least_angstrom": 2.58, "mean_angstrom": 2.83, "film_atoms": 6, "film_atoms_near_the_least": 4, "near_means_within_angstrom": 0.35}, "Ni–B": {"least_angstrom": 2.05, "mean_angstrom": 2.15, "film_atoms": 6, "film_atoms_near_the_least": 6, "near_means_within_angstrom": 0.35}, "Ni–Mo": {"least_angstrom": 2.56, "mean_angstrom": 2.73, "film_atoms": 6, "film_atoms_near_the_least": 6, "near_means_within_angstrom": 0.35}}, "in_the_top_angstrom_of_a_cell_of_the_bare_face": "4 B and 2 Mo", "area_angstrom2": 70.2, "film_principal_strains": [0.0533, -0.0385], "angle_as_laid_between_film_shortest_in_plane_bond_and_face_shortest_repeat_degrees": 14.5, "k_mesh": [3, 3, 1], "crystals": ["MoB₂ is indexed in R-3m, with a = 3.010 Å, c = 20.848 Å, as DFT relaxed it. It started from the Materials Project's entry mp-2331, which PET-MAD relaxed first.", "NiAl is indexed in Pm-3m, with a = 2.857 Å, as DFT relaxed it. It started from the Crystallography Open Database's entry 9008802, which PET-MAD relaxed first."], "structure_relaxed_by_PET_MAD": {"cell_angstrom": [[-8.332, 0.0, 0.0], [3.261, -8.419, 0.0], [0.0, 0.0, 26.875]], "elements": ["B", "B", "B", "Mo", "Mo", "Mo", "B", "B", "B", "B", "B", "B", "Mo", "Mo", "Mo", "B", "B", "B", "B", "B", "B", "Mo", "Mo", "Mo", "B", "B", "B", "B", "B", "B", "Mo", "Mo", "Mo", "B", "B", "B", "B", "B", "B", "Mo", "Mo", "Mo", "B", "B", "B", "B", "B", "B", "Mo", "Mo", "Mo", "B", "B", "B", "B", "B", "B", "Mo", "Mo", "Mo", "B", "B", "B", "B", "B", "B", "Mo", "Mo", "Mo", "B", "B", "B", "Al", "Al", "Al", "Al", "Al", "Al", "Ni", "Ni", "Ni", "Ni", "Ni", "Ni", "Al", "Al", "Al", "Al", "Al", "Al", "Ni", "Ni", "Ni", "Ni", "Ni", "Ni", "Al", "Al", "Al", "Al", "Al", "Al", "Ni", "Ni", "Ni", "Ni", "Ni", "Ni", "Al", "Al", "Al", "Al", "Al", "Al", "Ni", "Ni", "Ni", "Ni", "Ni", "Ni"], "positions_angstrom": [[0.429, -6.287, 5.642], [-0.658, -3.481, 5.642], [-1.745, -0.674, 5.642], [1.458, -4.276, 5.605], [0.371, -1.469, 5.605], [2.545, -7.082, 5.605], [-3.638, -7.864, 5.5], [-4.725, -5.057, 5.5], [-5.812, -2.251, 5.5], [-3.693, -6.271, 6.03], [-4.78, -3.465, 6.03], [-5.867, -0.658, 6.03], [-1.596, -7.073, 6.47], [-2.683, -4.266, 6.47], [-3.77, -1.46, 6.47], [-0.494, -5.031, 6.341], [-1.581, -2.225, 6.341], [0.593, -7.838, 6.341], [0.823, -4.522, 7.714], [-0.264, -1.716, 7.714], [1.91, -7.328, 7.714], [-4.208, -8.085, 7.805], [-5.295, -5.278, 7.805], [-6.382, -2.472, 7.805], [-3.097, -6.041, 7.842], [-4.184, -3.234, 7.842], [-5.271, -0.428, 7.842], [-2.194, -7.305, 8.647], [-3.281, -4.498, 8.647], [-4.368, -1.692, 8.647], [-1.04, -5.244, 8.709], [-2.128, -2.438, 8.709], [0.047, -8.051, 8.709], [1.189, -5.994, 8.776], [0.102, -3.188, 8.776], [-0.985, -0.382, 8.776], [-4.787, -8.305, 10.048], [-5.868, -5.503, 10.05], [-6.956, -2.699, 10.046], [-3.643, -6.248, 10.146], [-4.723, -3.449, 10.14], [-5.811, -0.639, 10.126], [-1.407, -7.006, 10.198], [-2.501, -4.191, 10.203], [-3.588, -1.393, 10.209], [-1.629, -5.469, 10.994], [-2.722, -2.667, 11.023], [-0.533, -8.284, 11.015], [0.614, -6.227, 11.05], [-0.484, -3.404, 11.043], [-1.569, -0.609, 11.054], [-5.507, -6.973, 11.117], [-6.583, -4.172, 11.101], [-7.691, -1.36, 11.071], [-4.233, -6.473, 12.446], [-5.305, -3.693, 12.425], [-6.434, -0.869, 12.376], [-2.038, -7.245, 12.424], [-3.105, -4.437, 12.474], [-4.224, -1.637, 12.472], [-0.897, -5.193, 12.564], [-2.034, -2.394, 12.64], [0.136, -8.033, 12.654], [-0.02, -6.468, 13.352], [-1.031, -3.629, 13.329], [-2.261, -0.876, 13.548], [1.13, -4.449, 13.225], [-0.013, -1.584, 13.207], [2.173, -7.232, 13.254], [-3.954, -8.0, 13.312], [-4.993, -5.178, 13.519], [-6.206, -2.393, 13.242], [-2.266, -2.96, 15.155], [-2.026, -7.25, 15.322], [-5.011, -3.097, 15.076], [-4.689, -7.348, 15.377], [-7.792, -3.007, 15.351], [0.672, -7.107, 15.401], [-1.22, -0.749, 15.371], [-1.131, -5.202, 14.629], [-3.744, -0.991, 15.292], [-3.555, -5.047, 15.279], [-6.17, -0.894, 14.653], [-6.074, -5.27, 15.388], [-2.422, -0.915, 17.374], [-2.088, -5.097, 17.222], [-5.198, -0.955, 17.225], [-4.86, -5.134, 17.379], [-7.922, -0.909, 17.297], [0.64, -5.13, 17.3], [-0.865, -2.965, 17.309], [-0.653, -7.257, 17.363], [-3.646, -3.027, 17.248], [-3.376, -7.205, 17.365], [-6.405, -3.082, 17.314], [-6.173, -7.233, 17.339], [-2.252, -3.03, 19.355], [-2.011, -7.239, 19.355], [-5.03, -3.03, 19.355], [-4.788, -7.239, 19.355], [-7.807, -3.03, 19.355], [0.767, -7.239, 19.355], [-0.985, -0.925, 19.355], [-0.743, -5.134, 19.355], [-3.762, -0.925, 19.355], [-3.52, -5.134, 19.355], [-6.54, -0.925, 19.355], [-6.298, -5.134, 19.355], [-2.373, -0.925, 21.376], [-2.132, -5.134, 21.376], [-5.151, -0.925, 21.376], [-4.909, -5.134, 21.376], [-7.928, -0.925, 21.376], [0.646, -5.134, 21.376], [-0.864, -3.03, 21.376], [-0.622, -7.239, 21.376], [-3.641, -3.03, 21.376], [-3.399, -7.239, 21.376], [-6.419, -3.03, 21.376], [-6.177, -7.239, 21.376]]}, "structure_relaxed_by_DFT": {"cell_angstrom": [[-8.332, 0.0, 0.0], [3.261, -8.419, 0.0], [0.0, 0.0, 26.875]], "elements": ["B", "B", "B", "Mo", "Mo", "Mo", "B", "B", "B", "B", "B", "B", "Mo", "Mo", "Mo", "B", "B", "B", "B", "B", "B", "Mo", "Mo", "Mo", "B", "B", "B", "B", "B", "B", "Mo", "Mo", "Mo", "B", "B", "B", "B", "B", "B", "Mo", "Mo", "Mo", "B", "B", "B", "B", "B", "B", "Mo", "Mo", "Mo", "B", "B", "B", "B", "B", "B", "Mo", "Mo", "Mo", "B", "B", "B", "B", "B", "B", "Mo", "Mo", "Mo", "B", "B", "B", "Al", "Al", "Al", "Al", "Al", "Al", "Ni", "Ni", "Ni", "Ni", "Ni", "Ni", "Al", "Al", "Al", "Al", "Al", "Al", "Ni", "Ni", "Ni", "Ni", "Ni", "Ni", "Al", "Al", "Al", "Al", "Al", "Al", "Ni", "Ni", "Ni", "Ni", "Ni", "Ni", "Al", "Al", "Al", "Al", "Al", "Al", "Ni", "Ni", "Ni", "Ni", "Ni", "Ni"], "positions_angstrom": [[0.429, -6.287, 5.642], [-0.658, -3.481, 5.642], [-1.745, -0.674, 5.642], [1.458, -4.276, 5.605], [0.371, -1.469, 5.605], [2.545, -7.082, 5.605], [-3.638, -7.864, 5.5], [-4.725, -5.057, 5.5], [-5.812, -2.251, 5.5], [-3.693, -6.271, 6.03], [-4.78, -3.465, 6.03], [-5.867, -0.658, 6.03], [-1.596, -7.073, 6.47], [-2.683, -4.266, 6.47], [-3.77, -1.46, 6.47], [-0.494, -5.031, 6.341], [-1.581, -2.225, 6.341], [0.593, -7.838, 6.341], [0.823, -4.522, 7.714], [-0.264, -1.716, 7.714], [1.91, -7.328, 7.714], [-4.208, -8.085, 7.805], [-5.295, -5.278, 7.805], [-6.382, -2.472, 7.805], [-3.097, -6.041, 7.842], [-4.184, -3.234, 7.842], [-5.271, -0.428, 7.842], [-2.194, -7.305, 8.647], [-3.281, -4.498, 8.647], [-4.368, -1.692, 8.647], [-1.04, -5.244, 8.709], [-2.128, -2.438, 8.709], [0.047, -8.051, 8.709], [1.189, -5.994, 8.776], [0.102, -3.188, 8.776], [-0.985, -0.382, 8.776], [-4.818, -8.316, 10.035], [-5.897, -5.514, 10.035], [-6.982, -2.709, 10.032], [-3.648, -6.252, 10.141], [-4.73, -3.451, 10.13], [-5.814, -0.64, 10.12], [-1.422, -7.009, 10.186], [-2.518, -4.202, 10.194], [-3.602, -1.397, 10.192], [-1.63, -5.472, 10.977], [-2.719, -2.666, 10.992], [-0.535, -8.284, 10.991], [0.608, -6.235, 11.035], [-0.496, -3.409, 11.031], [-1.578, -0.611, 11.022], [-5.511, -6.98, 11.092], [-6.587, -4.171, 11.087], [-7.694, -1.36, 11.061], [-4.257, -6.463, 12.414], [-5.322, -3.71, 12.393], [-6.442, -0.875, 12.365], [-2.045, -7.252, 12.4], [-3.12, -4.439, 12.45], [-4.213, -1.642, 12.434], [-0.904, -5.191, 12.562], [-2.029, -2.39, 12.608], [0.132, -8.035, 12.624], [-0.028, -6.47, 13.337], [-1.031, -3.626, 13.32], [-2.267, -0.882, 13.524], [1.128, -4.433, 13.21], [-0.018, -1.585, 13.196], [2.166, -7.238, 13.242], [-3.972, -7.992, 13.276], [-5.008, -5.176, 13.466], [-6.207, -2.402, 13.222], [-2.273, -2.952, 15.119], [-2.029, -7.232, 15.29], [-5.018, -3.087, 15.066], [-4.673, -7.348, 15.347], [-7.79, -2.985, 15.343], [0.662, -7.091, 15.374], [-1.23, -0.73, 15.333], [-1.093, -5.181, 14.654], [-3.748, -0.977, 15.213], [-3.546, -5.037, 15.222], [-6.18, -0.867, 14.611], [-6.057, -5.282, 15.341], [-2.433, -0.903, 17.314], [-2.086, -5.088, 17.166], [-5.207, -0.944, 17.157], [-4.856, -5.125, 17.319], [-7.924, -0.898, 17.231], [0.634, -5.12, 17.23], [-0.882, -2.943, 17.272], [-0.653, -7.269, 17.322], [-3.652, -3.013, 17.201], [-3.385, -7.17, 17.325], [-6.396, -3.084, 17.283], [-6.174, -7.223, 17.266], [-2.255, -3.024, 19.289], [-2.014, -7.233, 19.289], [-5.033, -3.024, 19.289], [-4.791, -7.233, 19.289], [-7.81, -3.024, 19.289], [0.764, -7.233, 19.289], [-0.988, -0.919, 19.289], [-0.746, -5.128, 19.289], [-3.765, -0.919, 19.289], [-3.523, -5.128, 19.289], [-6.542, -0.919, 19.289], [-6.301, -5.128, 19.289], [-2.376, -0.919, 21.31], [-2.134, -5.128, 21.31], [-5.154, -0.919, 21.31], [-4.912, -5.128, 21.31], [-7.931, -0.919, 21.31], [0.643, -5.128, 21.31], [-0.867, -3.024, 21.31], [-0.625, -7.233, 21.31], [-3.644, -3.024, 21.31], [-3.402, -7.233, 21.31], [-6.422, -3.024, 21.31], [-6.18, -7.233, 21.31]]}, "run_times": ["search of a film's placings with PET-MAD (120 atoms): 129 s on 16 vCPUs (AMD EPYC).", "r²SCAN+rVV10 relaxation of a slab, 5 runs (48 to 120 atoms): 39 to 336 s each on 16 vCPUs (AMD EPYC, Intel Xeon)."]}